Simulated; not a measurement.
{"formula": "Sc4In2O9", "space_group": "P-3c1", "property": "point defect", "of": {"defect": "Zr on Sc's site", "site": ["Sc", "4d", "1/3", "2/3", 0.022]}, "method": {"name": "DD-RSH-CAM supercell at one k-point, with the atoms held where r²SCAN left them after a search in PBEsol, and corrected for its size", "program": "VASP 6.6.1, with our DFT code for the band gap and the permittivities, and pydefect 0.10.1 for the correction", "known_error": "Seventeen donors' levels were 0.19 eV from measured ones on average, but the six deeper than 0.1 eV were 0.4 off and the worst 1.7."}, "notes": ["Charges from +1 to −1 were calculated, in a supercell of 120 atoms whose images lie 10.8 Å apart. There, at one mean-value k-point, away from Γ, VASP relaxed twelve defect structures with PBEsol, and then, with r²SCAN, the best at each charge that the defect held. A relaxation stops, often at its first step in the second functional, once it is predicted to gain under 4 meV more in the first or 8 meV in the second, and that gain is counted. One that runs out of steps may have up to 50 meV left. The size correction (after Kumagai and Oba) uses a static permittivity of 15.8 to 17.3 by axis. Of two sites it is on the one that is lowest at a charge of +1, by 0.08 eV in PBEsol. Its other charges were started only there, and on another site its levels may differ.", "VASP then ran DD-RSH-CAM on four of the defect's structures and on the perfect cell, with the atoms held. Those are the states that were stable in r²SCAN or might become so, with any other spin that lay lowest in PBEsol but that neither of the two could hold, and the hybrid hasn't tested any other charge. The valence-band top is the perfect cell's highest level, moved by r²SCAN's step from its k-point to the true top, and the gap of 6.5 eV is DD-RSH-CAM's by our DFT code. DD-RSH-CAM's share of exact exchange falls from 100% at short range to 23% at long range, which is the inverse of the crystal's electronic permittivity, and is half way between at 0.3 Å.", "Where Zr has a partly filled d or f shell, its levels are less sure, since its structures and spins come from semilocal functionals, and a hybrid too can misplace such a shell.", "Each charge's spin was chosen at a k-point that splits degenerate levels, and in PBEsol unless another came close there, so a higher one may be the true one. Only the nearest neighbours are listed, so longer bonds may be left out.", "In our tests on nine oxides of Zn, Cd or main-group metals, DD-RSH-CAM's gap was always wider than the measured one, by 0.7 eV on average. So this gap may be too wide, and levels may lie nearer one edge or both than is given.", "The remaining notes are on the crystal's structure and ground state.", "The gap in r²SCAN is typically 20 to 30% too narrow, by our tests."], "caution": "Some of these results are doubtful; see the notes after them.", "values": {"host_band_gap_eV": 6.51, "stable_charges": [1, -1], "transition_levels": [{"charges": "+1/-1", "above_valence_band_eV": 5.93, "below_conduction_band_eV": 0.58}]}, "structure": {"cell": {"a": 5.382, "c": 14.412}, "sites": [["Sc", "4d", "1/3", "2/3", 0.022], ["Sc", "4d", "1/3", "2/3", 0.3116], ["In", "4c", 0, 0, 0.1426], ["O", "6f", 0.3069, 0, 0.25], ["O", "12g", 0.0339, 0.3764, 0.9177]], "relaxed_in": "r²SCAN", "starting_structure": "a calculated one from the Alexandria database"}, "ground_state": {"method": "r²SCAN", "program": "our DFT code", "energy_above_hull_meV_per_atom": 45, "magnetic_order": "none"}, "notes_on_the_results": {"notes": ["As the Fermi level rises through the gap, the defect's charge goes from +1 to −1. (+1/−1) lies 5.93 eV above the valence-band top and 0.58 eV below the conduction-band bottom. It takes more than one electron at once (negative U), and there the charge 0 lies 0.27 eV higher.", "Counting from the valence-band top, the study from r²SCAN's energies, in HSE06's gap of 5.4 eV, has (+1/0) at 4.87 eV; (0/−1) unsettled at 5.08 eV. That puts (+1/0) 0.56 eV below HSE06's conduction-band bottom. That study's energy at a charge of 0 isn't plain r²SCAN's, whose self-interaction tends to spread a carrier. The trapped electron's energy is taken from its orbital, as calculated in the same structure without that carrier. Not all of that study's levels are settled.", "At a charge of +1, it has 6 O at 2.05 to 2.17 Å, where Sc had 6 O at 2.06 to 2.19 Å. At a charge of −1, it has 6 O at 1.96 to 2.21 Å, where Sc had 6 O at 2.06 to 2.19 Å.", "With self-interaction taken out, the study in r²SCAN traps an electron 0.56 eV from the conduction-band bottom, at a charge of 0. Methods can differ by half an eV or more on such a carrier, even on one structure."]}, "run_times": {"this_property": ["Our DFT code, r²SCAN DFPT permittivity and Born charges with their ground state (30 atoms, 36 k-points, further k-points of its own for the field's response): 4 s on one H100 GPU.", "Our DFT code, RPA@r²SCAN dielectric matrix at one q-point with its ground state (30 atoms, 4 k-points, 1,508 empty bands, 150 eV screening cutoff): 43 s on 16 vCPUs (AMD EPYC).", "Our DFT code, DD-RSH-CAM single point (30 atoms, 36 k-points): 98 s on 16 vCPUs (AMD EPYC).", "Our DFT code, r²SCAN single point (30 atoms, 36 k-points): 14 s on 4 vCPUs (Intel Xeon).", "Our DFT code, HSE06 single point (30 atoms, 36 k-points): 87 s on 16 vCPUs (AMD EPYC).", "Our DFT code, r²SCAN single point with band energies (30 atoms, 72 k-points, bands at 4 k-points): 19 s on 4 vCPUs (AMD EPYC).", "Our DFT code, r²SCAN DFPT Γ-point phonons, permittivity and Born charges with their ground state (30 atoms, 36 k-points, further k-points of its own for the field's response): 64 s on 16 vCPUs (AMD EPYC).", "pydefect, finite-size charge corrections, 19 runs: 2 to 3 s each on 4 vCPUs, summing to 48 s.", "Its runs, timed or not, include those on the perfect crystal, and the semilocal search for the defect's structures."]}}